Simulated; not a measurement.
{"formula": "InP", "space_group": "F-43m", "property": "point defect", "of": {"defect": "Mo on In's site"}, "method": {"name": "r²SCAN+rVV10 supercell at one k-point, searched from several starting structures in PBEsol, corrected for its size, and set against HSE06's band edges", "program": "VASP 6.6.1, with our DFT code for the band edges and the permittivity, and pydefect 0.10.1 for the correction", "known_error": "Twenty-nine levels of Ti to Cu, nearly all in tetrahedral semiconductors, were 0.2 eV from measured ones on average, but both in gaps of over 3.5 eV were 0.8 too high; formation energies were 0.5 eV off for Schottky and Frenkel pairs, nearly all in halides, and a like calculation of neutral oxygen vacancies was 0.8 eV off; those tests had no 4d or 5d guest."}, "notes": ["Charges from +3 to −3 were calculated, in a supercell of 54 atoms whose images lie 12.5 Å apart. There, at one mean-value k-point, away from Γ, VASP relaxed 29 defect structures with PBEsol, and then, with r²SCAN+rVV10, the best at each charge that the defect held. A relaxation stops, often at its first step in the second functional, once it is predicted to gain under 4 meV more in the first or 8 meV in the second, and that gain is counted. One that runs out of steps may have up to 50 meV left. The size correction (after Kumagai and Oba) uses a static permittivity of 12.5."], "caution": "Some of these results are doubtful; see the notes after them.", "structure": {"cell": {"a": 5.886}, "sites": [["In", "4a", 0, 0, 0], ["P", "4c", 0.25, 0.25, 0.25]], "relaxed_in": "r²SCAN+rVV10", "starting_structure": "a measured one from the Crystallography Open Database"}, "values": {"host_band_gap_eV": 1.42, "stable_charges": [1, 0, -1], "transition_levels": [{"charges": "+1/0", "above_valence_band_eV": 1.03, "below_conduction_band_eV": 0.39}, {"charges": "0/-1", "above_valence_band_eV": 1.39, "below_conduction_band_eV": 0.02}], "formation_energy_with_fermi_level_at_valence_band_top_eV": {"+3": 2.41, "+2": 2.0, "+1": 1.79, "0": 2.81, "-1": 4.21, "-2": 6.28}, "formation_energy_with_fermi_level_in_mid_gap_eV": 2.49, "growth_for_these_energies": {"favours_the_defect": "most", "chemical_potentials_from_elements_at_0_K_eV": {"Mo": -0.75, "In": 0.0}, "in_equilibrium_with": ["solid MoP from the Materials Project"]}, "unpaired_electrons": {"+1": 2, "0": null, "-1": 0}, "capture_of_a_carrier": {"charge_before": 0, "captures": "hole", "zero_phonon_line_eV": 1.03, "relaxation_energy_eV": 0.1, "mean_phonon_energy_meV": null, "huang_rhys_factor": null, "classical_barrier_to_nonradiative_capture_eV": null, "emission_peak_if_radiative_eV": 0.93, "emission_width_at_300_K_eV": 0.17}}, "ground_state": {"method": "r²SCAN+rVV10", "program": "our DFT code", "energy_above_hull_meV_per_atom": 0, "magnetic_order": "none"}, "notes_on_the_results": {"notes": ["Aligned by the mean electrostatic potential, HSE06's valence-band top lies 0.23 eV below r²SCAN+rVV10's, and its conduction-band bottom 0.12 eV above r²SCAN+rVV10's, whose gap is 1.06 eV with the supercell's settings. Unless it is said below, a deep level stays put while those edges move, so its depth changes by that edge's shift.", "With r²SCAN+rVV10, VASP also ran the states that are stable or nearly so in a larger supercell, of 128 atoms whose images lie 16.6 Å apart, but at a charge of +2, a carrier that was held in the first cell didn't stay localised there. So they all keep the first cell's energies, of which that state's is less sure than usual.", "At a charge of +1, with two unpaired electrons and 80% of the atoms' spin on one Mo, it has 4 P at 2.39 Å, where In had 4 P at 2.55 Å. At a charge of 0, with one unpaired electron and 79% of the atoms' spin on one Mo, it has 4 P at 2.38 Å, where In had 4 P at 2.55 Å. At a charge of −1, it has 4 P at 2.34 to 2.38 Å, where In had 4 P at 2.55 Å.", "At a charge of 0 the defect can capture a hole from the valence-band top, which frees 1.03 eV. The atoms then move, by 1.4 amu^½ Å in mass-weighted distance, and give 0.10 eV to phonons, so the emission peaks at 0.93 eV. Of that relaxation, 0.05 eV is the correction for the cell's size, mostly for the ions' polarisation beyond it. The motion and its forces are only those within the cell. They relax too little within the cell for the phonons' energy to be told from noise, but by a classical estimate the band is 0.17 eV wide at half its height at 300 K. As it came, that energy is 24 meV, for a Huang–Rhys factor of 4.0, which is only for information. The two states' parabolas cross 2.3 eV up, which is the classical barrier to capture without light. Any error in HSE06's gap passes into these energies. This isn't the light of a transition within Mo's own d or f shells, which wasn't calculated. With so little relaxation the barrier can't be told from noise either. In our tests in GaN, this method's emission peaks were 0.15 to 0.9 eV too low.", "Where Mo has a partly filled d or f shell, its levels are less sure, since r²SCAN misplaces such a shell. The spin isn't settled, since with three unpaired electrons the charge of 0 lies only about 0.03 eV higher than with one.", "With the Fermi level at the valence-band top, the formation energy is 8.69 eV at a charge of −3. By these runs that charge is never stable, and in a larger cell the defect may not keep it.", "At a charge of −2, where it isn't stable, the last carriers may be the band's own, which only so small a cell holds near the defect. The level (0/−1) lies inside r²SCAN's own conduction band, and would leave the gap if it moved with that edge to HSE06's. The level (0/−1) lies so near the conduction-band bottom that the charge −1 may not be stable. Each charge's spin was chosen at a k-point that splits degenerate levels, and in PBEsol unless another came close there, so a higher one may be the true one. Only the nearest neighbours are listed, so longer bonds may be left out.", "The functionals r²SCAN+rVV10, HSE06 and DD-RSH-CAM agree that this defect can turn positive (a donor level), but not on whether it can also turn negative (an acceptor level): in r²SCAN+rVV10 it is stable at a charge of +1, 0 and −1; in HSE06 and DD-RSH-CAM at +1 and 0. A level counts here however deep it is, and needn't dope the crystal. The one level that can be compared is (+1/0): r²SCAN+rVV10, HSE06 and DD-RSH-CAM put it 73%, 73% and 79% of the way up their gaps, and differ by 6% of the gap. These results aren't independent: each hybrid starts from r²SCAN+rVV10's structures and spins and tries no other charge, and r²SCAN+rVV10 takes HSE06's band edges.", "Across a series of dopants on In's site in this crystal, r²SCAN+rVV10, HSE06 and DD-RSH-CAM mostly agree on the trend of the levels that all three give as values. Among 12 dopants, 31 pairs of those levels have the same charges and lie at least 5% of the gap apart in some functional, and all three put 28 of these pairs in the same order. That leaves out any level that one of them doesn't settle, on which they may agree less. On whether a dopant can turn positive, negative, both or neither anywhere in the gap, they agree for 19 of the 21 whose stable charges all three give.", "The remaining notes are on the crystal's structure and ground state.", "At its size, the gap in r²SCAN+rVV10 is typically 20 to 40% too narrow, by our tests, and can be under half the real one."]}, "run_times": {"this_property": ["Our DFT code, r²SCAN single point, 2 runs (2 atoms): 2 s (6×6×6 k-mesh) and 3 s (9×9×9 k-mesh) on 4 vCPUs (Intel Xeon).", "Our DFT code, r²SCAN single point with band energies, 3 runs (2 atoms): from 4 s (7×7×7 k-mesh, bands at 4 k-points) to 7 s (6×6×6 k-mesh, bands at 45 k-points) on 4 vCPUs, summing to 17 s.", "Our DFT code, HSE06 single point with band energies (2 atoms, 7×7×7 k-mesh, bands at 2 k-points): 11 s on 16 vCPUs (AMD EPYC).", "Our DFT code, r²SCAN DFPT Γ-point phonons, permittivity and Born charges with their ground state (2 atoms, 432 k-points, 2,000-point k-mesh for the density and further k-points of its own for the field's response): 14 s on 4 vCPUs (AMD EPYC).", "pydefect, finite-size charge corrections, 39 runs: 1 to 3 s each on 4 vCPUs (AMD EPYC), summing to 87 s.", "Its runs, timed or not, include those on the perfect crystal, and any on an element, but not those behind its hull of competing phases."]}}